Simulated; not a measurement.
{"material": "amorphous Al₄₆Ba₃₈Hf₁₆ oxide", "nominal_atomic_percent": {"Al": 19.25, "Ba": 15.9, "Hf": 6.69, "O": 58.16}, "how_its_cells_were_made": "The learned potential PET-MAD-S 1.6 cooled 6 melts of about 104 atoms (starting temperature 3600 to 4300 K) at 79 to 94 K/ps, with its pressure corrected to DFT's, to 45% of their starting temperature, and then to 300 K in a few ps. VASP, in r²SCAN+rVV10 without spin, then relaxed each glass's atoms and volume at 0 K. Springs kept the hot anions from pairing. So fast a quench leaves more disorder than a real glass has, and the composition may really crystallise or unmix.", "cell": "Number 4 of 6. One cell's values scatter about the glass's.", "atoms_in_the_cell": {"Al": 20, "Ba": 17, "Hf": 7, "O": 61}, "structure": {"method": "A learned potential's quench, last relaxed in r²SCAN+rVV10 by our DFT code.", "cubic_cell_side_angstrom": 11.862, "positions_angstrom": {"Al": [[10.15, 0.3, 1.16], [11.8, 1.14, 3.73], [8.87, 0.51, 4.09], [10.66, 2.11, 8.66], [4.27, 6.82, 2.82], [7.92, 5.14, 5.66], [1.14, 10.92, 1.86], [4.64, 2.85, 1.29], [10.6, 0.18, 6.42], [8.0, 3.65, 8.45], [4.52, 9.81, 4.34], [3.0, 0.49, 4.9], [0.32, 11.05, 8.66], [5.64, 4.79, 3.46], [4.17, 0.21, 2.51], [7.23, 6.75, 1.1], [10.97, 7.87, 8.88], [8.62, 1.96, 10.98], [2.49, 10.48, 10.67], [9.17, 7.9, 6.36]], "Ba": [[3.93, 10.42, 7.64], [9.02, 10.76, 9.63], [1.69, 4.14, 3.93], [1.6, 2.04, 7.29], [4.67, 8.24, 11.54], [4.28, 6.74, 6.19], [11.51, 8.81, 0.04], [6.95, 11.13, 1.02], [7.26, 7.39, 9.03], [8.62, 3.42, 2.3], [0.75, 9.35, 5.02], [4.96, 1.2, 9.97], [6.0, 1.91, 5.74], [0.94, 1.66, 11.45], [10.14, 5.23, 10.98], [10.79, 6.77, 3.19], [7.35, 8.67, 3.64]], "Hf": [[1.57, 4.4, 9.57], [7.39, 10.6, 6.52], [6.48, 4.34, 10.7], [2.25, 5.22, 0.7], [2.49, 7.33, 9.1], [0.57, 6.2, 6.81], [10.15, 3.35, 5.44]], "O": [[11.69, 3.45, 9.07], [9.59, 8.45, 4.79], [11.45, 9.55, 9.15], [2.74, 5.85, 10.55], [3.02, 3.58, 1.54], [0.41, 9.46, 2.43], [6.06, 6.32, 2.54], [2.51, 11.61, 2.6], [9.06, 2.46, 9.28], [6.34, 3.28, 8.9], [7.94, 3.45, 11.63], [1.39, 1.24, 4.68], [5.14, 10.62, 2.9], [6.38, 4.64, 5.03], [0.22, 11.26, 6.92], [7.64, 11.29, 4.64], [4.24, 8.14, 3.91], [9.69, 7.67, 10.04], [8.08, 5.1, 9.39], [4.02, 5.39, 3.84], [11.22, 0.57, 9.27], [6.45, 6.19, 11.45], [5.87, 3.45, 2.42], [8.89, 0.59, 2.35], [8.59, 2.12, 4.7], [5.73, 9.55, 5.66], [4.22, 10.66, 10.75], [7.84, 6.72, 6.35], [2.19, 8.75, 10.43], [6.27, 11.58, 7.73], [2.56, 2.76, 9.62], [2.2, 5.28, 7.74], [7.0, 8.49, 1.06], [8.32, 9.05, 7.42], [8.81, 6.09, 1.43], [0.8, 4.3, 11.43], [10.58, 0.16, 4.63], [4.43, 7.63, 8.74], [3.13, 10.57, 5.09], [11.15, 2.78, 3.76], [9.88, 10.71, 0.28], [9.09, 11.59, 7.06], [3.61, 0.97, 6.52], [10.07, 1.74, 0.1], [4.26, 1.25, 3.93], [0.85, 5.61, 1.97], [10.68, 7.38, 7.18], [9.26, 4.95, 4.53], [0.36, 6.6, 9.15], [11.74, 4.4, 6.15], [10.72, 1.91, 6.89], [1.94, 11.37, 9.24], [4.75, 1.1, 1.13], [1.93, 7.93, 7.25], [7.51, 0.66, 10.86], [0.98, 6.65, 4.99], [11.75, 0.44, 2.06], [1.38, 10.91, 0.11], [3.44, 6.78, 1.32], [8.49, 3.89, 6.81], [5.0, 3.4, 11.52]]}}, "density": {"method": "The volume that VASP's r²SCAN+rVV10 gave after the learned potential's quench.", "known_error": "It was 4% from the measured density (root mean square) in 45 oxide glasses and dense films.", "g_per_cm3": 5.07}, "thermal_conductivity": {"method": "Calculated by the harmonic theory of Allen and Feldman, in r²SCAN+rVV10 without spin, by our plane-wave PAW DFT code. That relaxed the cell's atoms again at its volume, to 0.003 eV/Å, and found its force constants by perturbation theory, at 500 eV and Γ. They were interpolated to 4×4×4 wavevectors, with the long-ranged forces of the Born charges. A mode's diffusivity sums its couplings to the others by the heat flux, and we gave that sum's delta function a Gaussian's standard deviation of 1 meV, which is four spacings of the lower half of the modes. The modes have Bose–Einstein statistics, and the structure is frozen at every temperature. Anharmonicity, the long free paths of sound waves, any electrons' heat and a film's interfaces are left out.", "known_error": "It usually reads low, and it failed its check on films. For about 55 bulk oxide glasses at room temperature, it gave a median 0.8 of the measured value, and 0.65 to 1.1 for eight in ten. About a quarter of those were measured as diffusivities, which we multiplied by our own heat capacities. For 19 oxide and nitride films the median was 0.8 too, but that range was 0.5 to 1.6, and it predicted the changes between one laboratory's films no better than assuming none. In–Zn and In–Ga–Zn oxides read 0.45 to 0.75, and no oxide of Hf or Zr could be checked. Other temperatures are nearly unchecked, and the cold values can be much lower still, as Si₃N₄'s was at 100 K.", "at_300_k_w_per_m_k": 0.561, "along_x_y_and_z_at_300_k_w_per_m_k": [0.517, 0.552, 0.615], "by_temperature_w_per_m_k": {"100 K": 0.303, "150 K": 0.405, "200 K": 0.476, "250 K": 0.526, "300 K": 0.561, "400 K": 0.607, "500 K": 0.632, "600 K": 0.648}}, "dielectric_response": {"method": "Perturbation theory in r²SCAN+rVV10 by our DFT code, on a shifted 2×2×2 mesh, with the ions' part from the harmonic modes at Γ. One soft mode can dominate that part in a cell.", "known_error": "These weren't themselves checked against measurements. In 356 oxide cells both constants were a median 2% above those of a method in VASP, whose static constant erred by about 25% against measured oxides. That one was 1.6 to 1.8 times too high for five of nine films with much La or Zr, and only 0.4 to 0.6 of the four highest measured constants, those of Nb₂O₅, SrTa₂O₆, LaLuO₃ and a bismuth borate.", "electronic_dielectric_constant": 3.15, "static_dielectric_constant": 13.2, "mean_born_charges_e": {"Al": 2.57, "Ba": 2.66, "Hf": 4.2, "O": -2.07}}, "run_times": ["r²SCAN+rVV10 relaxation, perturbation theory with a field and Allen–Feldman sums in our DFT code (105 atoms): 918 s on 16 vCPUs (AMD EPYC)."]}